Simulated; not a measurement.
{"formula": "CaGaGe", "space_group": "P6_3/mmc", "property": "plasma frequency and Fermi velocity", "method": {"name": "r²SCAN", "program": "The DFT code and BoltzTraP2 26.3.1", "known_error": "In our tests on 28 metals, its plasma frequencies missed the measured ones by 13% in the median and were mostly too high, most of all in the magnets Fe and FeSn, at 1.7 and 2.6 times the measured."}, "notes": ["BoltzTraP2 interpolated the bands from 208 irreducible k-points. The sums over the Fermi surface are at 300 K, without spin–orbit coupling. The plasma frequency is Drude's, unscreened. All electrons are taken to have one mean free path λ, which isn't calculated. Correlations that make electrons heavier are left out."], "caution": "The crystal's structure or ground state is in some doubt; see the notes after the results.", "structure": {"cell": {"a": 4.186, "c": 17.503}, "sites": [["Ca", "2a", 0, 0, 0], ["Ca", "2b", 0, 0, 0.25], ["Ga", "4f", "1/3", "2/3", 0.152], ["Ge", "4f", "1/3", "2/3", 0.6113]], "relaxed_in": "r²SCAN", "starting_structure": "a measured one from the Crystallography Open Database"}, "values": {"plasma_frequency_eV": 2.28, "rms_fermi_velocity_1e5_m_per_s": 4.19, "resistivity_times_mean_free_path_1e-16_ohm_m2": 45.1, "lowest_plasma_frequency_eV": 1.82, "highest_plasma_frequency_eV": 2.99, "resistivity_times_mean_free_path_along_best_axis_1e-16_ohm_m2": 28.2, "resistivity_times_mean_free_path_along_worst_axis_1e-16_ohm_m2": 64.4}, "ground_state": {"method": "r²SCAN", "program": "dft", "energy_above_hull_meV_per_atom": 0, "magnetic_order": "none"}, "notes_on_the_results": {"notes": ["The plasma frequency is 1.82 eV in the ab plane and 2.99 along c, with a root mean square of 2.28.", "The resistivity times λ is 64.4 × 10⁻¹⁶ Ω m² in the ab plane and 28.2 along c, with a harmonic mean of 45.1.", "The remaining notes are on the crystal's structure and ground state.", "Learned potentials relaxed some other structures of this formula and put them higher, and DFT didn't calculate them, so one may still be lower."]}, "run_times": {"this_property": ["r²SCAN single point with band energies (12 atoms, 300 k-points, bands at 32 k-points): 19 s on 4 vCPUs (AMD EPYC).", "r²SCAN single point with band energies, 4 runs (12 atoms, 300 k-points): from 10 s (bands at 90 k-points) to 23 s (bands at 320 k-points) on 16 vCPUs (AMD EPYC), summing to 64 s.", "BoltzTraP2, band interpolation and Boltzmann transport, 3 runs (12 atoms, 5 bands): from 3 s (32 irreducible k-points) to 4 s (208 irreducible k-points) on 4 vCPUs (AMD EPYC), summing to 11 s.", "Together these used 19 vCPU-minutes."]}}